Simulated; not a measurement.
{"material": "amorphous Sb₁₉As₁₅Se₆₆", "nominal_atomic_percent": {"As": 15.0, "Sb": 19.0, "Se": 66.0}, "how_its_cells_were_made": "A learned potential (a NEP) cooled 6 melts of about 100 atoms (starting temperature 1200 K) at 0.7 K/ps, under 0.3 GPa, and another, PET-MAD, annealed them. VASP, in r²SCAN+rVV10 without spin, then relaxed each glass's atoms and volume at 0 K. The melts were cooled under a load, which was chosen to bring six trial glasses near their measured densities. So fast a quench leaves more disorder than a real glass has, and the composition may really crystallise or unmix.", "cell": "Number 4 of 6. One cell's values scatter about the glass's.", "atoms_in_the_cell": {"As": 15, "Sb": 19, "Se": 66}, "structure": {"method": "A learned potential's quench, last relaxed in r²SCAN+rVV10 by our DFT code.", "cubic_cell_side_angstrom": 14.443, "positions_angstrom": {"As": [[3.11, 13.67, 8.41], [4.92, 9.91, 14.29], [0.41, 4.72, 7.96], [10.36, 0.35, 14.4], [8.0, 11.9, 0.41], [13.72, 14.18, 2.7], [4.79, 2.44, 1.63], [10.23, 6.01, 2.39], [13.57, 3.25, 1.84], [3.73, 7.02, 1.34], [8.96, 9.56, 11.46], [13.96, 10.88, 6.57], [5.2, 9.73, 6.38], [1.72, 1.25, 8.56], [11.11, 10.74, 8.69]], "Sb": [[0.54, 14.34, 11.86], [5.21, 2.9, 10.03], [12.2, 2.73, 6.12], [7.24, 6.64, 4.05], [4.72, 10.21, 10.34], [9.24, 0.55, 5.13], [4.79, 5.81, 6.99], [10.07, 1.62, 9.26], [5.23, 1.45, 6.4], [12.24, 6.51, 9.8], [10.56, 12.75, 11.46], [0.68, 5.15, 13.57], [1.56, 10.63, 12.33], [6.21, 12.65, 3.8], [13.9, 10.85, 1.37], [11.57, 7.2, 13.75], [8.58, 5.49, 11.02], [2.78, 14.17, 0.58], [0.64, 6.74, 2.6]], "Se": [[12.44, 8.39, 11.67], [0.67, 0.99, 14.23], [7.7, 3.78, 12.92], [13.23, 5.14, 3.32], [11.02, 4.59, 11.09], [1.47, 6.86, 7.33], [13.52, 14.25, 5.14], [0.8, 9.49, 5.12], [2.55, 10.14, 0.27], [9.83, 6.3, 4.73], [3.22, 6.71, 11.03], [4.11, 5.04, 12.53], [12.66, 11.93, 10.09], [3.59, 3.31, 7.63], [3.29, 6.59, 4.91], [7.0, 4.57, 9.05], [7.98, 5.48, 1.73], [12.59, 9.17, 7.73], [5.24, 7.66, 10.13], [14.25, 7.51, 0.16], [6.51, 4.55, 5.51], [0.1, 1.97, 5.25], [5.88, 11.2, 8.23], [9.24, 13.55, 9.36], [1.07, 12.57, 2.65], [8.22, 13.97, 13.56], [8.06, 8.92, 9.31], [7.19, 13.69, 6.02], [9.94, 2.65, 0.51], [7.37, 2.0, 11.51], [0.69, 13.49, 8.54], [5.92, 0.73, 8.82], [10.37, 8.48, 2.58], [5.59, 12.17, 0.54], [2.76, 12.92, 11.92], [6.64, 7.85, 6.79], [8.59, 12.49, 2.73], [0.06, 5.18, 10.29], [6.83, 1.07, 2.0], [11.29, 2.4, 2.45], [8.92, 2.34, 7.02], [1.9, 4.5, 1.24], [10.93, 12.41, 6.89], [2.28, 10.12, 8.58], [5.31, 6.16, 14.18], [7.98, 2.3, 3.63], [6.9, 10.34, 4.81], [12.05, 12.57, 1.94], [3.07, 1.17, 2.77], [7.05, 10.92, 11.81], [11.51, 0.6, 12.25], [8.55, 7.5, 12.76], [12.71, 5.2, 6.94], [13.85, 11.7, 13.28], [1.94, 1.89, 10.88], [10.96, 9.49, 0.45], [4.53, 5.57, 3.13], [3.4, 14.04, 6.03], [1.25, 8.2, 9.3], [5.28, 8.84, 1.95], [12.1, 11.38, 5.12], [4.53, 1.47, 13.92], [12.87, 3.97, 14.09], [13.45, 8.66, 3.8], [9.37, 7.03, 8.92], [12.5, 1.42, 8.34]]}}, "density": {"method": "The volume that VASP's r²SCAN+rVV10 gave after the learned potential's quench.", "known_error": "It was about 4% under the measured density in 32 chalcogenide glasses and films.", "g_per_cm3": 4.77}, "thermal_conductivity": {"method": "Calculated by the harmonic theory of Allen and Feldman, in r²SCAN+rVV10 without spin, by our plane-wave PAW DFT code. That relaxed the cell's atoms again at its volume, to 0.003 eV/Å, and found its force constants by perturbation theory, at 300 eV and Γ. They were interpolated to 4×4×4 wavevectors. The long-ranged forces of the Born charges are left out in this cell, where the filled and empty levels at that k-point, which may be a defect's, lie within 0.5 eV, and the levels there are smeared by 0.05 eV. A mode's diffusivity sums its couplings to the others by the heat flux, and we gave that sum's delta function a Gaussian's standard deviation of 0.34 meV, which is four spacings of the lower half of the modes. The modes have Bose–Einstein statistics, and the structure is frozen at every temperature. Anharmonicity, the long free paths of sound waves, any electrons' heat and a film's interfaces are left out.", "known_error": "It usually reads low, and it failed its check on changes. For about 35 chalcogenide glasses and films at room temperature, it gave a median of about 0.75 of the measured value, and 0.6 to 1.15 for eight in ten. Most bulk selenides read about 0.7, as did Ge₂Sb₂Te₅, the best-measured film, while one laboratory's films and two Te-rich glasses mostly read high. It followed the changes among bulk Ge–Ga–Se glasses, but among like tellurides it did worse than assuming none. Other temperatures are unchecked, and many such glasses soften or crystallise below 600 K.", "at_300_k_w_per_m_k": 0.144, "along_x_y_and_z_at_300_k_w_per_m_k": [0.135, 0.133, 0.165], "by_temperature_w_per_m_k": {"100 K": 0.133, "150 K": 0.14, "200 K": 0.142, "250 K": 0.144, "300 K": 0.144, "400 K": 0.145, "500 K": 0.145, "600 K": 0.146}}, "run_times": ["r²SCAN+rVV10 relaxation, perturbation theory and Allen–Feldman sums in our DFT code (100 atoms): 1,047 s on 16 vCPUs (AMD EPYC)."]}